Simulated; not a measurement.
{"formula": "Ti7Bi3", "space_group": "C2/m", "property": "electric field gradients and quadrupole couplings", "method": {"name": "r²SCAN", "program": "dft", "known_error": "In our tests on 74 crystals, none a known magnet or with a U, 83 quadrupole couplings lay typically 10% from the measured ones, but small ones can be far off, and in four salts with nearly degenerate d orbitals Fe's Mössbauer splittings were mostly 1.6 to 3 times too large."}, "notes": ["The gradients are for atoms at rest. Vzz is the tensor's principal value of largest size. A coupling is the size of eQVzz/h, for the isotope's tabulated quadrupole moment Q (Stone, IAEA, INDC(NDS)-0833, 2021, and for Bi arXiv:2503.19488). A site's number counts its element's sites in the structure's order. The gradients are calculated with harder PAW data than usual, which can change the gradients at elements other than Bi by about a tenth.", "Spin–orbit coupling is left out, which can move the gradients at and beside Bi. In our tests it moved some heavy elements' by next to nothing, and Bi's in Bi₂Se₃ by over half.", "The gradients are those of the magnetic state, whose order, uneven filling of the orbitals or slight distortion can give a site a gradient or an asymmetry that the structure's symmetry forbids. Where it makes a site's atoms differ, the largest is given. An NQR line leaves out the hyperfine field of that order, which would split it.", "The remaining notes are on the crystal's structure and ground state.", "r²SCAN can give a metal moments that are too large, or that the real one lacks, and can choose the wrong order."], "caution": "Some of these results are doubtful; see the notes after them.", "values": {"sites": {"Ti1": {"Vzz_1e21_V_per_m2": -4.84, "asymmetry": 0.19, "isotope": "49Ti", "quadrupole_coupling_size_MHz": 28.9, "highest_NQR_line_MHz": 6.17}, "Ti2": {"Vzz_1e21_V_per_m2": 3.49, "asymmetry": 0.28, "isotope": "49Ti", "quadrupole_coupling_size_MHz": 20.8, "highest_NQR_line_MHz": 4.43}, "Ti3": {"Vzz_1e21_V_per_m2": -6.37, "asymmetry": 0.37, "isotope": "49Ti", "quadrupole_coupling_size_MHz": 38.0, "highest_NQR_line_MHz": 8.03}, "Ti4": {"Vzz_1e21_V_per_m2": -5.9, "asymmetry": 0.03, "isotope": "49Ti", "quadrupole_coupling_size_MHz": 35.3, "highest_NQR_line_MHz": 7.56}, "Bi1": {"Vzz_1e21_V_per_m2": -10.1, "asymmetry": 0.61, "Vzz_axis": "at 45° to its shortest bond (to Ti)", "isotope": "209Bi", "quadrupole_coupling_size_MHz": 103, "highest_NQR_line_MHz": 16.6}, "Bi2": {"Vzz_1e21_V_per_m2": 18.7, "asymmetry": 0.46, "Vzz_axis": "at 85° to its shortest bond (to Ti)", "isotope": "209Bi", "quadrupole_coupling_size_MHz": 191, "highest_NQR_line_MHz": 31.3}}}, "structure": {"cell": {"a": 16.044, "b": 4.036, "c": 6.28, "beta": 106.8}, "sites": [["Ti", "2a", 0, 0, 0], ["Ti", "4i", 0.1984, 0, 0.6038], ["Ti", "4i", 0.392, 0, 0.197], ["Ti", "4i", 0.4072, 0, 0.698], ["Bi", "2c", 0, 0, 0.5], ["Bi", "4i", 0.1906, 0, 0.1351]], "relaxed_in": "r²SCAN", "starting_structure": "a calculated one from the Alexandria database"}, "ground_state": {"method": "r²SCAN", "program": "dft", "energy_above_hull_meV_per_atom": 88, "magnetic_order": "antiferromagnetic"}, "notes_on_the_results": {"notes": ["By Löwdin's projections, Bi1's p orbital along the axis of Vzz holds 1.29 electrons, and the two across it 1.29 each on average; Bi2's p orbital along the axis of Vzz holds 1.25 electrons, and the two across it 1.31 each on average. These counts move charge from anions to cations, so they compare only between sites with like neighbours, and to about 0.03 electron. In our tests an imbalance of under 0.2 electron followed the gradient poorly.", "At Ti1, Ti2, Ti3 and Ti4, a coarser mesh of k-points may change the gradient by up to a quarter, or by 0.04 × 10²¹ V/m² where it is small."]}, "run_times": {"this_property": ["r²SCAN single point with electric field gradients (20 atoms, 504 k-points, spin-polarised, 800 eV cutoff): 38 min on 32 vCPUs (AMD EPYC).", "r²SCAN single point with electric field gradients (20 atoms, 252 k-points, spin-polarised, 800 eV cutoff): 9.8 min on 16 vCPUs (AMD EPYC).", "r²SCAN single point (20 atoms, 270 k-points, spin-polarised): 3.9 min on 16 vCPUs (AMD EPYC).", "Together these used 24 vCPU-hours."]}}